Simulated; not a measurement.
{"series": "Mo on As's site in different crystals", "what_changes": "the host, in order of its band gap", "about": "These values are gathered from the members' own records, and the series may have further members that aren't given here. A pair of members is compared in the methods that have both. The methods disagree on it if two put it in opposite orders, each by more than any stated margin, and it's otherwise too close to tell if one is within that margin. Signs are counted likewise. A percentage is null where the mean size is within the margin. Agreement between methods doesn't show that they're right.", "quantities": [{"quantity": "the donor level, at which it stops being positive, in eV below the conduction-band bottom", "methods_and_checks": ["Each member is one guest atom in a supercell at one k-point, corrected for the cell's size, and usually by a larger cell in r²SCAN, which in narrow gaps has four. With VASP its structures were searched for in PBEsol and relaxed in r²SCAN, with rVV10 where that is named. The hybrids HSE06 and DD-RSH-CAM, in our DFT code, start mainly from those and from each other's, and r²SCAN's levels are set against HSE06's band edges, so the three aren't independent. Spin–orbit coupling is left out. Where an element has several sites, members may be on different ones. A value that isn't settled is left out, and the members' own records have further doubts. On 104 measured levels r²SCAN was 14% of the gap off on average, which passed our mark. It missed on 3d metals on a site and in Ge. On 105 measured levels HSE06 was 13% of the gap off on average, which passed our mark. It missed on 3d metals on a site, on interstitials and in Ge. On 98 measured levels DD-RSH-CAM was 16% of the gap off on average, which passed our mark. It missed on 3d metals on a site, on interstitials, in Ge, on single acceptors, on interstitial hydrogen and on 3d metals. The tests of the method as it's run here weren't blind: the calculation, and our rules for which values count, were refined after results on those cases had been seen, though nothing was fitted to them. In earlier blind tests against measurement, all three passed our mark on hydrogen and missed it on single donors, and r²SCAN passed it on 3d metals and missed it on single acceptors. A level in the gap is never negative, so the tally of signs says nothing here."], "members": [{"member": "As2Se3 (C2/m)", "r²SCAN+rVV10": 0.67, "HSE06": 0.74, "DD-RSH-CAM": 0.77}, {"member": "As2Se3 (P2_1/c)", "r²SCAN+rVV10": 1.37, "HSE06": 1.51, "DD-RSH-CAM": 1.71}], "agreement": {"margin": 0.05, "all methods": {"on_each_member's_sign": {"agree": 2, "disagree": 0}, "on_each_pair's_order": {"agree": 1, "disagree": 0}}, "HSE06 against r²SCAN+rVV10": {"on_each_member's_sign": {"agree": 2, "disagree": 0}, "on_each_pair's_order": {"agree": 1, "disagree": 0}, "mean_difference": 0.105, "mean_absolute_difference_as_percent_of_the_mean_size": 10.3, "mean_absolute_difference_in_changes_between_members_as_percent_of_their_mean_size": 10.0}, "DD-RSH-CAM against r²SCAN+rVV10": {"on_each_member's_sign": {"agree": 2, "disagree": 0}, "on_each_pair's_order": {"agree": 1, "disagree": 0}, "mean_difference": 0.22, "mean_absolute_difference_as_percent_of_the_mean_size": 21.6, "mean_absolute_difference_in_changes_between_members_as_percent_of_their_mean_size": 34.3}}}, {"quantity": "formation energy from the elements at 0 K, with the Fermi level in mid-gap, in eV", "methods_and_checks": ["The guest comes from its element at 0 K, and any atom that it replaces returns to its own, so no compound limits their chemical potentials. The Fermi level is in the middle of HSE06's gap, and each method has its own lowest charge there. The elements have r²SCAN's structures and magnetic orders in each method, but for weak moments and moves worth under 0.05 eV, and any change that r²SCAN found in a larger supercell is added in each. Unless it's noted otherwise, the r²SCAN and rev-vdW-DF2 values are VASP's, shifted by our DFT code's difference from it on single points in r²SCAN. The HSE06 value comes from the same code and supercells as its levels, with no dispersion forces. The rev-vdW-DF2 value comes from single points in VASP on r²SCAN's structures and spins, at each charge within 0.5 eV of the lowest in r²SCAN. HSE06's and rev-vdW-DF2's formation energies haven't been checked against measurements."], "members": [{"member": "As2Se3 (C2/m)", "note": "The charge in mid-gap is 0 in r²SCAN+rVV10, +1 in rev-vdW-DF2.", "r²SCAN+rVV10": -0.8, "rev-vdW-DF2": -0.06}, {"member": "As2Se3 (P2_1/c)", "note": "HSE06's value rests on elemental Mo, and a hybrid is poorly suited to a metal with partly filled d bands.", "r²SCAN+rVV10": 0.83, "HSE06": 0.64, "rev-vdW-DF2": 1.35}], "agreement": {"margin": 0.1, "all methods": {"on_each_member's_sign": {"agree": 1, "disagree": 0, "too_close_to_tell": 1}, "on_each_pair's_order": {"agree": 1, "disagree": 0}}, "rev-vdW-DF2 against r²SCAN+rVV10": {"on_each_member's_sign": {"agree": 1, "disagree": 0, "too_close_to_tell": 1}, "on_each_pair's_order": {"agree": 1, "disagree": 0}, "mean_difference": 0.63, "mean_absolute_difference_as_percent_of_the_mean_size": 77.3, "mean_absolute_difference_in_changes_between_members_as_percent_of_their_mean_size": 13.5}}}]}